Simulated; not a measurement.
{"title": "Later ligand exchange, on amorphous InGaZnO₄ with 6.9 OH per nm²: first SiH₂Cl₂ binds at O–H and loses Cl as HCl; and in this step the grafted group loses Cl as HCl to another O–H", "sort": "later ligand exchange", "process": "Steps of this sort occur in a precursor's half-cycle of atomic layer deposition. These molecules and this surface are one of many combinations that were calculated for comparison, and need not be a working process.", "equation": "O–H* + O–SiH₂Cl* → (O)₂SiH₂* + HCl", "notation": "A star marks what is bound to the surface. The atoms before a grafted atom count the surface's hydrogens that its ligands have taken, and it may be bonded to more.", "surface": "amorphous InGaZnO₄ with 6.9 OH per nm², carrying the product of O–H* + SiH₂Cl₂ → O–SiH₂Cl* + HCl. Its Si atom is bonded to one O of the face's own", "molecules": ["SiH₂Cl₂, dichlorosilane (DCS)", "HCl, hydrogen chloride"], "series": [{"series": "on several surfaces: first SiH₂Cl₂ binds at X–H and loses Cl as HCl; and in this step the grafted group loses Cl as HCl to another X–H", "what_changes": "the surface", "here": "amorphous InGaZnO₄ with 6.9 OH per nm²"}, {"series": "on amorphous InGaZnO₄ with 6.9 OH per nm²: first SiH₂L₂ binds at O–H and loses L as HL; and in this step the grafted group loses L as HL to another O–H", "what_changes": "the ligand L", "here": "Cl"}, {"series": "on amorphous InGaZnO₄ with 6.9 OH per nm²: first a precursor of Si binds at O–H and loses Cl as HCl; and in this step the grafted group loses Cl as HCl to another O–H", "what_changes": "the rest of the precursor", "here": "SiH₂Cl₂"}, {"series": "on amorphous InGaZnO₄ with 6.9 OH per nm²: SiH₂Cl₂ loses one Cl after another, the first as it arrives from the gas", "what_changes": "the number of ligands already lost", "here": 1}], "method": {"slab": "The slab was cut from a glass that the learned potential PET-MAD-S 1.6 quenched from the melt, and that r²SCAN+rVV10 relaxed to zero stress. Its lower part is held, and carries three split water molecules. That potential placed the water, and annealed the slab, and r²SCAN+rVV10 then chose among several forms. This is one patch of 1.2 nm² of one glass, whose sites differ from each other and from other patches'. For this record DFT relaxed all but the 49 held atoms of the slab's 108 (Ga₁₂In₁₂Zn₁₂SiH₁₅O₅₅Cl), in a periodic cell of 10.83 by 10.76 Å at 88° (1.16 nm²) that is 27.5 Å high.", "dft": "Plane-wave PAW DFT in our DFT code, with a cutoff of 540 eV (around which the plane waves fade out), the Γ point alone, Gaussian smearing of 0.01 eV and a dipole correction. Each gas is one molecule in a box, at the same cutoff. Structures were converged on r²SCAN+rVV10's own forces, to 0.03 eV/Å unless a doubt says otherwise, by our optimiser, in which a learned potential only chooses the next point. Each energy is then a single point with a search for lower electronic states, magnetic ones included. The values in HSE06-D3(BJ), rev-vdW-DF2, RPBE and ωB97M-V are such single points on r²SCAN+rVV10's structures, and not those methods' own minima or saddles. RPBE has no dispersion term, so can put a state that dispersion binds, as it does a large adsorbed molecule, far too high.", "search": "Paths were searched with the potential PET-MAD (PET-MAD-S 1.6, learned from r²SCAN without spin), with D3(BJ) added. From 9 choices of reacting atoms it relaxed 269 poses with the bonds half made, tried to climb from 35 of them to saddles, and drove the bonds from 20 other starts, and found 18 paths, repeats included. The choices were of these sorts: at an OH bonded to one Ga, with that group's own hydrogen; at an OH bonded to one Ga and one In, with that group's own hydrogen; at an OH bonded to two Zn, with that group's own hydrogen; at an OH bonded to two Zn, with the proton of a neighbour, an OH bonded to one Ga; at an OH bonded to one Ga, with the proton of a neighbour, an OH bonded to two Zn; at an O atom bonded to two Ga and one Zn, with the proton of a neighbour, an OH bonded to one Ga; at an O atom bonded to two Ga and one In, with the proton of a neighbour, an OH bonded to one Ga and one In; at an O atom bonded to two Ga and one Zn, with the proton of a neighbour, an OH bonded to two Zn. A second learned potential made 166 further searches for saddles. 9 of the lowest paths were then tried in DFT. The record gives one that runs downhill from the gas if there is one, and otherwise the lowest, preferring those without side reactions. Each saddle has a negative curvature in DFT, and was followed down on both sides. A lower path, or another reaction altogether, may exist.", "zero_point_terms": "They are harmonic, from the vibrations of 8 atoms at and around the reacting bonds, with all the others held. Each is for r²SCAN+rVV10's own states, and needn't suit a method whose value is between others.", "warnings": "The optimiser's points go through the program's interface for dynamics, which can warn of a trajectory's energy whenever the search jumps to an unrelated structure. A real change of electronic state at a given structure shows against its single point, and is then listed as a doubt."}, "known_errors": ["This sort of step missed our check against measurements. Against 4 measured apparent activation energies, of silanes with silica's OH and of water with Al–CH₃, with zero-point terms added, r²SCAN+rVV10 was off by 0.27 eV on average (31% of their mean size), and too low in 2. On the same structures the error was 0.26 eV (30%) in HSE06-D3(BJ), 0.28 eV (33%) in rev-vdW-DF2, 0.48 eV (56%) in RPBE. Of 5 differences over 0.3 eV between those cases, r²SCAN+rVV10 had the right sign in 3, and was off by 0.45 eV (55%) on average. One reference was measured in supercritical CO₂, and one is our slope through two measured rates. No barrier of a metal precursor, or on a nitride, was checked. As a rough test of energies, one molecule's ligand exchanges in r²SCAN+rVV10 released this share of a whole cycle's measured heat, which includes the film's condensation: 72% for Al₂O₃.", "In 97 random steps of this kind, searched with one potential, a second search with twice the tries found a path more than 0.1 eV lower, or one with no barrier, in 16, where barriers averaged 0.9 eV. Three slower ones hadn't ended, and neither search can find a mechanism that wasn't among its routes.", "On our structures, mostly of non-metals, VASP's single points repeated 133 of r²SCAN+rVV10's barriers to 0.008 eV on average (1% of their mean size), and 159 reaction energies to 0.012 eV (1%). A finer k-mesh moved such values by under 0.01 eV on average (under 1%), and by 0.17 eV at most.", "Energies are electronic ones, extrapolated to no smearing, with no zero-point, thermal or entropy terms and no spin–orbit coupling. They hold for this slab and coverage, and the slab's size wasn't varied for this case."], "doubts": ["Some of these results are doubtful; see the notes after them."], "reacting_bonds": {"site_and_mechanism": "at an OH bonded to one Ga, with that group's own hydrogen", "bonds_to_form": ["H98–Cl108", "Si105–O97"], "bonds_to_break": ["O97–H98", "Si105–Cl108"]}, "outcome": "Two saddles were found on the path. The path's largest rise is from intermediate 2 to the products apart.", "values": [{"quantity": "barrier", "definition": "The energy of saddle 1 less that of the surface before the step. It's the path's largest rise from a minimum to a later saddle. The path itself starts 0.19 eV above the latter, and no barrier between those two was calculated.", "eV": {"r²SCAN+rVV10": 0.63, "HSE06-D3(BJ)": 0.64, "rev-vdW-DF2": 0.69, "RPBE": 0.92, "ωB97M-V": 0.68}, "agreement": "The slab's 4 methods with dispersion span 0.06 eV, or 10% of r²SCAN+rVV10's value.", "zero_point_term_to_add_eV": {"r²SCAN+rVV10": 0.03}}, {"quantity": "reverse barrier, out of an earlier well", "definition": "The energy of saddle 1 less that of intermediate 2. It's the largest such rise on the way back from the path's end. Intermediate 2 comes before the step's own change is complete, and from the path's end back to it the largest rise is only 0.00 eV in r²SCAN+rVV10.", "eV": {"r²SCAN+rVV10": 0.8, "HSE06-D3(BJ)": 0.74, "rev-vdW-DF2": 0.73, "RPBE": 0.7, "ωB97M-V": 0.76}, "agreement": "The slab's 4 methods with dispersion span 0.07 eV, or 9% of r²SCAN+rVV10's value.", "zero_point_term_to_add_eV": {"r²SCAN+rVV10": 0.04}}, {"quantity": "largest rise", "definition": "Each method's own largest rise from one state to a later one, between the reactants and the products, among the states that it calculated. In r²SCAN+rVV10 it's from intermediate 2 to the products apart.", "eV": {"r²SCAN+rVV10": 0.67, "HSE06-D3(BJ)": 0.65, "rev-vdW-DF2": 0.69, "RPBE": 0.92, "ωB97M-V": 0.68}, "agreement": "The slab's 4 methods with dispersion span 0.04 eV, or 6% of r²SCAN+rVV10's value.", "zero_point_term_to_add_eV": {"r²SCAN+rVV10": -0.1}}, {"quantity": "reaction energy", "definition": "The energy of the products apart less that of the surface before the step. It's negative where the step releases energy. The surface after was relaxed from this path's end, and may not be in its lowest form.", "eV": {"r²SCAN+rVV10": 0.5, "HSE06-D3(BJ)": 0.55, "rev-vdW-DF2": 0.52, "RPBE": 0.27, "ωB97M-V": 0.51}, "agreement": "The slab's 4 methods with dispersion agree on the sign, and span 0.05 eV, or 10% of r²SCAN+rVV10's value. RPBE, without dispersion, has the same sign as r²SCAN+rVV10.", "zero_point_term_to_add_eV": {"r²SCAN+rVV10": -0.11}}, {"quantity": "reaction energy before anything leaves", "definition": "The energy of the path's end less that of the surface before the step.", "eV": {"r²SCAN+rVV10": 0.01, "HSE06-D3(BJ)": 0.09, "rev-vdW-DF2": 0.15, "RPBE": 0.47, "ωB97M-V": 0.11}, "agreement": "The slab's 4 methods with dispersion agree on the sign, and span 0.14 eV.", "zero_point_term_to_add_eV": {"r²SCAN+rVV10": -0.07}}, {"quantity": "desorption energy of what leaves", "definition": "The energy of the products apart less that of the path's end. It includes the surface's relaxation afterwards, and no barrier to it was searched for.", "eV": {"r²SCAN+rVV10": 0.49, "HSE06-D3(BJ)": 0.45, "rev-vdW-DF2": 0.37, "RPBE": -0.2, "ωB97M-V": 0.4}, "agreement": "The slab's 4 methods with dispersion agree on the sign, and span 0.12 eV, or 24% of r²SCAN+rVV10's value. RPBE, without dispersion, has the opposite sign to r²SCAN+rVV10.", "zero_point_term_to_add_eV": {"r²SCAN+rVV10": -0.05}}], "rate_constants": {"about": "log₁₀ of rates in s⁻¹ over one saddle at one site, by harmonic transition-state theory. Each takes its method's energies, and r²SCAN+rVV10's quantum vibrations of the atoms that the zero-point terms cover, with those under 50 cm⁻¹ raised to that. The spread is that of the methods with dispersion. It isn't the whole error, since tunnelling, other paths, anharmonic motion and the other atoms' entropy are left out. None is given where a barrier is too low for the theory, or from a molecule that the method binds by under 3kT. They haven't been checked against measurements, and aren't rates of growth or etching.", "tables": [{"of": "From the surface before the step over saddle 1.", "rates": [{"celsius": 100, "log10_per_second": {"r²SCAN+rVV10": 2.5, "HSE06-D3(BJ)": 2.3, "rev-vdW-DF2": 1.7, "RPBE": -1.5, "ωB97M-V": 1.7}, "spread_in_decades": 0.8}, {"celsius": 200, "log10_per_second": {"r²SCAN+rVV10": 4.3, "HSE06-D3(BJ)": 4.2, "rev-vdW-DF2": 3.6, "RPBE": 1.2, "ωB97M-V": 3.7}, "spread_in_decades": 0.7}, {"celsius": 300, "log10_per_second": {"r²SCAN+rVV10": 5.4, "HSE06-D3(BJ)": 5.3, "rev-vdW-DF2": 4.9, "RPBE": 2.9, "ωB97M-V": 4.9}, "spread_in_decades": 0.5}, {"celsius": 400, "log10_per_second": {"r²SCAN+rVV10": 6.3, "HSE06-D3(BJ)": 6.2, "rev-vdW-DF2": 5.8, "RPBE": 4.1, "ωB97M-V": 5.8}, "spread_in_decades": 0.5}]}, {"of": "Backwards from intermediate 2 over saddle 1.", "rates": [{"celsius": 100, "log10_per_second": {"r²SCAN+rVV10": 0.4, "HSE06-D3(BJ)": 1.2, "rev-vdW-DF2": 1.3, "RPBE": null, "ωB97M-V": 1.0}, "spread_in_decades": 0.9}, {"celsius": 200, "log10_per_second": {"r²SCAN+rVV10": 2.9, "HSE06-D3(BJ)": 3.5, "rev-vdW-DF2": 3.5, "RPBE": null, "ωB97M-V": 3.3}, "spread_in_decades": 0.6}, {"celsius": 300, "log10_per_second": {"r²SCAN+rVV10": 4.5, "HSE06-D3(BJ)": 4.9, "rev-vdW-DF2": 5.0, "RPBE": null, "ωB97M-V": 4.8}, "spread_in_decades": 0.5}, {"celsius": 400, "log10_per_second": {"r²SCAN+rVV10": 5.6, "HSE06-D3(BJ)": 6.0, "rev-vdW-DF2": 6.1, "RPBE": null, "ωB97M-V": 5.9}, "spread_in_decades": 0.5}]}]}, "notes": ["Where two minima follow each other on the path, the saddle between them wasn't located. They can differ in conformation or in bonding.", "A separate search over sites and conformers found no product of this equation alone that lies more than 0.05 eV below this path's."], "states": {"about": "All of these are r²SCAN+rVV10's, unless a key names another method. An atom's number is its place in the cell, and a bonded neighbour is any atom within about 1.3 times the sum of the covalent radii, which at a saddle can be a mere contact. Energies count from the surface before the step, with any arriving gas far away. An imaginary wavenumber is from DFT's curvature along a direction that the optimiser's model gave, so its size is a lower limit. Stiff vibrations are the harmonic ones above 1300 cm⁻¹, of the atoms around the reacting bonds alone. A slab's gap and edges are those of the whole thin slab at its k-points, surface states and underside included, so they aren't the material's own. Where a molecule has no bound empty level, its LUMO is a state of its box. The dipole is the whole cell's, and is positive where its positive end is on top.", "in_order": [{"state": "the surface before the step", "is": "a minimum", "energy_eV": 0.0, "lengths_Å": {"H98–Cl108": 4.38, "Si105–O97": 3.79, "O97–H98": 0.96, "Si105–Cl108": 2.09}, "stiff_vibrations_per_cm": [2228, 2256, 3837], "bonded_neighbours_Å": {"O97": "H98 0.96, Ga83 1.81", "H98": "O97 0.96", "Si105": "H107 1.48, H106 1.48, O66 1.60, Cl108 2.09", "Cl108": "Si105 2.09"}, "bader_charges_e": {"O97": -1.24, "H98": 0.57, "Si105": 3.0, "Cl108": -0.79}, "gap_eV": {"r²SCAN+rVV10": 1.86, "HSE06-D3(BJ)": 3.0}, "band_edges_from_the_vacuum_eV": {"r²SCAN+rVV10": {"highest_filled": -5.78, "lowest_empty": -3.92}, "HSE06-D3(BJ)": {"highest_filled": -6.59, "lowest_empty": -3.59}}, "dipole_e_Å": -0.31}, {"state": "the path's start", "is": "a minimum", "energy_eV": 0.19, "lengths_Å": {"H98–Cl108": 3.17, "Si105–O97": 3.48, "O97–H98": 0.96, "Si105–Cl108": 2.06}}, {"state": "saddle 1", "is": "a saddle", "energy_eV": 0.63, "lengths_Å": {"H98–Cl108": 2.24, "Si105–O97": 1.91, "O97–H98": 0.97, "Si105–Cl108": 2.33}, "angles_deg": {"O97–H98–Cl108": 109, "Si105–Cl108–H98": 63, "H98–O97–Si105": 109, "Cl108–Si105–O97": 79}, "imaginary_wavenumber_per_cm": 92, "stiff_vibrations_per_cm": [2083, 2159, 3687], "bonded_neighbours_Å": {"O97": "H98 0.97, Ga83 1.89, Si105 1.91", "H98": "O97 0.97", "Si105": "H106 1.49, H107 1.50, O66 1.64, O97 1.91, Cl108 2.33", "Cl108": "Si105 2.33"}, "bader_charges_e": {"O97": -1.37, "H98": 0.62, "Si105": 3.01, "Cl108": -0.76}, "gap_eV": {"r²SCAN+rVV10": 1.99, "HSE06-D3(BJ)": 3.14}, "dipole_e_Å": -0.46}, {"state": "intermediate 1", "is": "a minimum", "energy_eV": -0.17, "lengths_Å": {"H98–Cl108": 1.73, "Si105–O97": 1.7, "O97–H98": 1.07, "Si105–Cl108": 3.61}}, {"state": "intermediate 2", "is": "a minimum", "energy_eV": -0.17, "lengths_Å": {"H98–Cl108": 1.74, "Si105–O97": 1.69, "O97–H98": 1.06, "Si105–Cl108": 3.97}, "stiff_vibrations_per_cm": [2099, 2193, 2256], "bonded_neighbours_Å": {"O97": "H98 1.06, Si105 1.69, Ga83 1.91", "H98": "O97 1.06", "Si105": "H107 1.48, H106 1.49, O66 1.60, O97 1.69", "Cl108": "none"}, "bader_charges_e": {"O97": -1.47, "H98": 0.61, "Si105": 3.09, "Cl108": -0.73}, "gap_eV": {"r²SCAN+rVV10": 1.93, "HSE06-D3(BJ)": 3.08}, "dipole_e_Å": -0.52}, {"state": "saddle 2", "is": "a saddle", "energy_eV": 0.01, "lengths_Å": {"H98–Cl108": 1.37, "Si105–O97": 1.65, "O97–H98": 1.48, "Si105–Cl108": 3.85}, "angles_deg": {"O97–H98–Cl108": 170, "Si105–Cl108–H98": 23, "H98–O97–Si105": 115, "Cl108–Si105–O97": 42}, "imaginary_wavenumber_per_cm": 40, "stiff_vibrations_per_cm": [1785, 2159, 2226], "bonded_neighbours_Å": {"O97": "Si105 1.65, Ga83 1.85", "H98": "Cl108 1.37", "Si105": "H107 1.48, H106 1.49, O66 1.62, O97 1.65", "Cl108": "H98 1.37"}, "bader_charges_e": {"O97": -1.5, "H98": 0.45, "Si105": 3.09, "Cl108": -0.52}, "gap_eV": {"r²SCAN+rVV10": 1.97, "HSE06-D3(BJ)": 3.13}, "dipole_e_Å": -0.4}, {"state": "the path's end", "is": "a minimum", "energy_eV": 0.01, "lengths_Å": {"H98–Cl108": 1.37, "Si105–O97": 1.65, "O97–H98": 1.49, "Si105–Cl108": 3.89}, "stiff_vibrations_per_cm": [1839, 2157, 2226], "bonded_neighbours_Å": {"O97": "Si105 1.65, Ga83 1.85", "H98": "Cl108 1.37", "Si105": "H107 1.48, H106 1.49, O66 1.62, O97 1.65", "Cl108": "H98 1.37"}, "bader_charges_e": {"O97": -1.5, "H98": 0.44, "Si105": 3.09, "Cl108": -0.52}, "gap_eV": {"r²SCAN+rVV10": 1.94, "HSE06-D3(BJ)": 3.1}, "dipole_e_Å": -0.43}, {"state": "the surface after the step", "is": "a minimum", "lengths_Å": {"Si105–O97": 1.63}, "stiff_vibrations_per_cm": [2111, 2210], "bonded_neighbours_Å": {"O97": "Si105 1.63, Ga83 1.81", "Si105": "H107 1.48, H106 1.50, O97 1.63, O66 1.63"}, "bader_charges_e": {"O97": -1.53, "Si105": 3.09}, "gap_eV": {"r²SCAN+rVV10": 1.96, "HSE06-D3(BJ)": 3.11}, "band_edges_from_the_vacuum_eV": {"r²SCAN+rVV10": {"highest_filled": -6.06, "lowest_empty": -4.1}, "HSE06-D3(BJ)": {"highest_filled": -6.87, "lowest_empty": -3.76}}, "dipole_e_Å": -0.41}, {"state": "the leaving gas", "is": "a molecule of HCl", "lengths_Å": {"H98–Cl108": 1.28}, "stiff_vibrations_per_cm": [2969], "bonded_neighbours_Å": {"H98": "Cl108 1.28", "Cl108": "H98 1.28"}, "bader_charges_e": {"H98": 0.29, "Cl108": -0.29}, "homo_lumo_gap_eV": {"r²SCAN+rVV10": 7.77, "HSE06-D3(BJ)": 8.29}}]}, "structures": {"about": "Positions in Å of the reacting groups and the atoms that hold them, with the vacuum along +z. The slab is periodic in its plane, so two bonded atoms may be printed a cell apart. The minima and saddles are r²SCAN+rVV10's.", "the path's start": "O66 7.19 5.90 17.65; Ga83 6.96 9.25 15.59; O97 5.67 9.36 16.85; H98 5.96 9.71 17.70; Si105 5.60 5.97 17.68; H106 5.00 6.46 16.40; H107 5.06 4.62 17.98; Cl108 4.87 7.14 19.21", "saddle 1": "O66 6.96 6.18 17.32; Ga83 7.10 9.13 15.50; O97 6.24 8.59 17.09; H98 5.70 9.25 17.56; Si105 5.47 6.87 17.36; H106 4.78 6.82 16.04; H107 4.86 5.77 18.18; Cl108 3.99 8.21 18.56", "saddle 2": "O66 7.05 6.29 17.42; Ga83 7.16 9.16 15.48; O97 6.60 8.95 17.23; H98 5.64 10.06 17.39; Si105 6.14 7.52 17.94; H106 4.72 7.25 17.58; H107 6.26 7.71 19.40; Cl108 4.67 11.03 17.31", "the path's end": "O66 7.06 6.29 17.43; Ga83 7.15 9.15 15.48; O97 6.60 8.94 17.24; H98 5.65 10.08 17.38; Si105 6.15 7.52 17.95; H106 4.72 7.25 17.59; H107 6.27 7.70 19.41; Cl108 4.73 11.08 17.26"}, "notes_on_the_results": {"doubts": ["The step draws O66 and O97, which are to hold Si105, from 4.2 to 2.7 Å apart. Its energies include any strain of that, and may be far lower at a closer pair."]}, "run_times": ["search for the lowest product with the learned potential PET-MAD and D3(BJ), 2 runs (108 to 110 atoms): 498 to 513 s each on 16 vCPUs (AMD EPYC, Intel Xeon).", "first guesses at the step's saddles with the learned potential PET-MAD and D3(BJ), 2 runs (108 to 110 atoms): 313 to 765 s each on 16 vCPUs (AMD EPYC, Intel Xeon).", "relaxations with a learned potential, and not DFT, 2 runs (106 to 108 atoms): 18 to 48 s each on one shared H100.", "checks of the proposed structures with the learned potential PET-MAD and D3(BJ), 3 runs (108 to 110 atoms): 25 to 321 s each on 8 vCPUs (AMD EPYC, Intel Xeon).", "r²SCAN+rVV10 relaxation in our DFT code, with the learned potential PET-MAD choosing the steps, 9 runs (105 to 108 atoms): 47 to 150 s each on 16 vCPUs (AMD EPYC, Intel Xeon).", "r²SCAN+rVV10 single point in our DFT code, with a search for lower electronic states, 15 runs (105 to 108 atoms): 55 to 202 s each on 16 vCPUs (AMD EPYC, Intel Xeon).", "r²SCAN+rVV10 relaxation of a molecule in our DFT code, with the learned potential PET-MAD choosing the steps, 2 runs (2 to 5 atoms): 17 to 42 s each on 8 vCPUs (AMD EPYC, Intel Xeon).", "r²SCAN+rVV10 single point of a molecule in our DFT code, with a search for lower electronic states, 2 runs (2 to 5 atoms): 23 to 34 s each on 8 vCPUs (AMD EPYC, Intel Xeon).", "search for the step's paths with the learned potential PET-MAD and D3(BJ) (108 atoms): 7,534 s on 16 vCPUs (AMD EPYC).", "searches for saddles and their ends with a learned potential, and not DFT, 3 runs (108 atoms): 56 to 361 s each on one shared H100.", "turning groups about their bonds, with no energies: 2 s on 4 vCPUs (Intel Xeon).", "r²SCAN+rVV10 search for saddles and their ends in our DFT code, with the learned potential PET-MAD choosing the steps (108 atoms): 2,813 s on 16 vCPUs (Intel Xeon).", "rev-vdW-DF2 single point of a molecule in our DFT code, with a search for lower electronic states (2 atoms): 31 s on 8 vCPUs (Intel Xeon).", "RPBE single point of a molecule in our DFT code, with a search for lower electronic states (2 atoms): 24 s on 8 vCPUs (Intel Xeon).", "HSE06-D3(BJ) single point of a molecule in our DFT code, with a search for lower electronic states (2 atoms): 25 s on 8 vCPUs (Intel Xeon).", "ωB97M-V single point of a molecule in our DFT code, with a search for lower electronic states (2 atoms): 66 s on 8 vCPUs (Intel Xeon).", "rev-vdW-DF2 single point in our DFT code, with a search for lower electronic states (108 atoms): 130 s on 16 vCPUs (Intel Xeon).", "RPBE single point in our DFT code, with a search for lower electronic states (108 atoms): 35 s on 16 vCPUs (AMD EPYC).", "HSE06-D3(BJ) single point in our DFT code, with a search for lower electronic states (108 atoms): 18 s on one H100.", "ωB97M-V single point in our DFT code, with a search for lower electronic states (108 atoms): 32 s on one H100.", "rev-vdW-DF2 single points on 5 structures in our DFT code, with a search for lower electronic states (108 atoms): 463 s on 16 vCPUs (Intel Xeon).", "RPBE single points on 5 structures in our DFT code, with a search for lower electronic states (108 atoms): 127 s on 16 vCPUs (AMD EPYC).", "HSE06-D3(BJ) single points on 5 structures in our DFT code, with a search for lower electronic states (108 atoms): 98 s on one H100.", "ωB97M-V single points on 5 structures in our DFT code, with a search for lower electronic states (108 atoms): 159 s on one H100.", "r²SCAN+rVV10 force constants by finite differences in our DFT code, 6 runs (106 to 108 atoms): 332 to 1,752 s each on 16 vCPUs (AMD EPYC, Intel Xeon).", "r²SCAN+rVV10 force constants by finite differences in our DFT code (2 atoms): 87 s on 8 vCPUs (Intel Xeon)."]}